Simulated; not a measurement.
{"material": "A free film of polar orthorhombic (Pca2₁) HfO2 with (011) faces, 8 layers of cations thick, in a 1×2 cell, at its crystal's own lattice, with 1 × (OH⁻ added on the polarisation's positive face and H⁺ added on its negative one) in the cell", "series": ["A free film of polar orthorhombic (Pca2₁) HfO2 with (011) faces, 8 layers of cations thick, in a 1×2 cell, at its crystal's own lattice. What changes is what cancels the polarisation's bound charge.", "A free film of a compound in the phase polar orthorhombic (Pca2₁) with (011) faces, 8 layers of cations thick, in a 1×2 cell, at its crystal's own lattice, with 1 × (OH⁻ added on the polarisation's positive face and H⁺ added on its negative one) in the cell. What changes is the compound.", "A free film of polar orthorhombic (Pca2₁) HfO2 with (011) faces, 8 layers of cations thick, in a 1×2 cell, at its crystal's own lattice, with n × (OH⁻ added on the polarisation's positive face and H⁺ added on its negative one) in the cell. What changes is the number n."], "method": "Plane-wave PAW DFT in VASP 6.6.1, with static nuclei and a 600 eV cutoff, on a neutral periodic film of Hf32O65H2 with 14 Å of vacuum and a dipole correction. It was cut from the crystal's r²SCAN+rVV10 structure (indexed on a cell of 5.225, 5.015 and 5.038 Å at 90.0°, 90.0° and 90.0°), with a face of 5.225 × 14.217 Å at 90.0°. Energies are on a 2×1 k-mesh that is shifted off Γ. Levels are on a 2×1 one with Γ, which can miss a band's edge, and so are HSE06's energies, as differences from r²SCAN+rVV10's. One-shot HSE06 is HSE06's energy and levels on r²SCAN+rVV10's orbitals, without self-consistency. There is no vibrational energy, substrate or electrode. The learned potential PET-MAD, with an electrostatic term of ours, relaxed 792 arrangements of a face on 1 cut of the crystal, with the inside held, and then 48 whole films. It also relaxed 7 starts made from the forms that like films take at another thickness or strain, in a smaller cell or in a like compound. This film comes from such a start. With steps from PET-MAD, r²SCAN+rVV10 relaxed 6 structures, and this is the lowest that keeps the phase. The others ended +0.02, +0.05, +0.06, +0.21 and +0.24 eV from it. No larger cell was searched, and no other phase unless this film or a like one fell into it. Its cations were cut only as they can be in the face's smallest cell. Every atom was free, with no symmetry. The other functionals' values are single points on that structure and on its crystal's. By our own marks, a film keeps its phase if at most a twentieth of its middle layers' bonds break, as few are new, and as vectors they lie within 0.35 Å of the crystal's on average. A bond that moves by over 1.2 Å counts as broken.", "known_errors": ["We have no measured energy for this sort of ending.", "The crystals' ionisation energies in HSE06, one-shot or self-consistent, against 9 from photoemission on oxides and GaN: 7% off on average (our mark is 10%), and 3 are too large in size; the changes between them are 71% off (mark 50%), and 24 of 27 go the right way. This missed our marks.", "A search with twice the effort, from another seed, found a lower form, by over 0.02 J/m², in 3 of 34 films with an ending or moved ions that keep their phase. The largest gain was 0.09 J/m², or 8% of their mean surface energy.", "The records give the forms so found, but a film with no such start may have missed as much.", "With hydrogen on the faces, the levels depend on which of several nearly tied arrangements is lowest. In 33 of our first 94 watered films with several forms, those within 0.1 eV of each other differed by over 0.5 eV in the vacuum's step, and by up to 1.9 eV, or 30% of an ionisation energy.", "In PBEsol, Quantum ESPRESSO's energies for each area differ from VASP's by 1.1% on average, in 82 of our bare films.", "On average over the 348 of our bare HfO2 films that had both, one-shot HSE06 differs from self-consistent HSE06 by 0.3% in the energy for each area, +0.05 eV (+0.6%) in the ionisation energy and +0.13 eV (+2.5%) in the gap.", "Another code, our DFT code, with its own PAW files, puts the polar, antipolar and tetragonal crystals' r²SCAN+rVV10 energies over the monoclinic's within 2.1 meV per cation of VASP's, and within 3.5%."], "doubts": ["Some of these results are doubtful; see the notes after them."], "thickness_at_the_crystal's_density_nm": 1.42, "r²SCAN+rVV10_phase": "Of the 162 bonds that its middle has as cut, it has broken 6, and it has made 4 new. As vectors they lie 0.29 Å from the crystal's. The coordination there is 6.5. So it keeps its phase.", "energies": {"about": "The film's energy over that of its crystal and the gases, for the area of its two faces, so it's their mean. The cell takes up 1 H2O, as free molecules at 0 K.", "excess_energy_J_per_m2": {"r²SCAN+rVV10": 1.781, "r²SCAN": 1.515, "PBEsol": 1.407, "LDA": 1.621, "one-shot HSE06": 1.361, "spread_as_percent_of_the_main_value": 24}, "the_compound's_usual_phase": "monoclinic (P2₁/c)", "the_film's_energy_over_that_phase's_crystal_and_the_gases_meV_per_cation": {"r²SCAN+rVV10": 560.7, "r²SCAN": 500.5, "PBEsol": 467.6, "LDA": 518.2, "one-shot HSE06": 466.1}, "its_own_crystal's_part_of_that_meV_per_cation": {"r²SCAN+rVV10": 44.8, "r²SCAN": 61.7, "PBEsol": 60.0, "LDA": 48.6, "one-shot HSE06": 71.9}, "energy_of_the_change_from_the_bare_film_eV": {"for": "each pair of charges", "r²SCAN+rVV10": -3.48, "r²SCAN": -3.462, "PBEsol": -3.211, "LDA": -3.328, "one-shot HSE06": -3.432, "methods_agree_on_the_sign": "yes"}}, "r²SCAN+rVV10_stress": {"about": "The film's stress beyond its crystal's, as the mean of its two faces. It's positive where a face would shrink, and x is along the cell's first axis.", "excess_stress_N_per_m": {"xx": -0.99, "yy": 3.06, "xy": -1.33}}, "r²SCAN+rVV10_polarisation": {"the_crystal's_bound_charge_by_formal_charges": "1.82 e on each face of the cell (39 μC/cm²), positive on the bottom", "opposite_charge_of_the_moved_ions_e": 1, "cations'_mean_shift_against_the_anions_along_x_y_and_the_normal_A": {"in_the_crystal": [0.0, 0.204, -0.203], "in_the_film's_middle": [-0.003, 0.15, -0.119]}, "about_that_shift": "The film's is the crystal's, plus the mean change in each middle cation's offset from the centre of the 8 anions that are its nearest in the unstrained crystal.", "that_shift_in_the_middle_along_the_crystal's_as_percent_of_it": 66}, "levels_eV": {"the_top's_vacuum_over_the_bottom's": {"r²SCAN+rVV10": 0.39, "r²SCAN": 0.39, "PBEsol": 0.36, "LDA": 0.36}, "about_the_edges": "Against the vacuum beside each face. The film's own edges are its last filled and first empty levels, wherever in the film they lie. The crystal's edges are those of the bulk, placed by the mean potential at the middle layers' cations, so they leave out surface states and confinement.", "the_film's_own_edges": {"r²SCAN+rVV10": {"top": {"ionisation_energy": 6.58, "electron_affinity": 2.62}, "bottom": {"ionisation_energy": 6.2, "electron_affinity": 2.24}, "gap": 3.96}, "one-shot HSE06": {"top": {"ionisation_energy": 7.33, "electron_affinity": 2.18}, "bottom": {"ionisation_energy": 6.95, "electron_affinity": 1.79}, "gap": 5.16}}, "the_crystal's_edges": {"r²SCAN+rVV10": {"top": {"ionisation_energy": 7.03, "electron_affinity": 2.02}, "bottom": {"ionisation_energy": 6.65, "electron_affinity": 1.64}, "gap": 5.01}, "one-shot HSE06": {"top": {"ionisation_energy": 7.79, "electron_affinity": 1.52}, "bottom": {"ionisation_energy": 7.4, "electron_affinity": 1.13}, "gap": 6.27}}, "change_in_the_crystal's_ionisation_energy_from_the_bare_film_as_the_faces'_mean": {"r²SCAN+rVV10": 0.49, "one-shot HSE06": 0.48, "methods_agree_on_the_sign": "yes"}}, "r²SCAN+rVV10_structure": {"about": "Coordinations are Hoppe's effective ones, with their weighted bond lengths. An anion's charge is Bader's, with its hydrogens'. A face's anions are those down to 1.2 Å under its outer layer of cations.", "space_group_within_0.05_A": "P1", "its_cut_leaves_two_like_faces": false, "the_crystal": {"coordination": 6.8, "bond_A": 2.131, "bader_charge_e": 2.66, "anions": ["8 O on 3 cations at 2.10 Å, -1.32 e", "8 O on 4 cations at 2.17 Å, -1.34 e"]}, "layers_of_cations_from_the_top": {"coordination": [5.3, 6.5, 6.3, 6.5, 6.7, 6.4, 6.5, 5.7], "bond_A": [2.061, 2.123, 2.116, 2.118, 2.126, 2.113, 2.135, 2.092], "bader_charge_e": [2.6, 2.65, 2.66, 2.66, 2.66, 2.65, 2.64, 2.61]}, "spacings_between_them_A": [1.528, 1.935, 1.753, 1.87, 1.641, 2.116, 1.296], "their_changes_from_the_crystal's_percent": [-14.0, 8.9, -1.3, 5.2, -7.7, 19.1, -27.1], "each_face's_anions_and_any_foreign_ones_inside": {"top": ["2 O on 2 cations at 2.00 Å, -1.28 e", "6 O on 3 cations at 2.10 Å, -1.31 e", "1 OH on 1 cation at 1.94 Å, -0.64 e"], "bottom": ["1 O on 2 cations at 1.99 Å, -1.26 e", "7 O on 3 cations at 2.12 Å, -1.31 e", "1 O on 4 cations at 2.19 Å, -1.35 e", "1 OH on 1 cation at 1.94 Å, -0.64 e"]}, "cell_A": [[5.225, 0.0, 0.0], [0.0, 14.217, 0.0], [0.0, 0.0, 31.8]], "fractional_positions": {"H": "0.4980 0.1604 0.7791; 0.0578 0.4331 0.2209", "O": "0.5291 0.1130 0.7585; 0.4879 0.4898 0.7133; 0.2240 0.9726 0.7012; 0.7019 0.9690 0.6984; 0.2291 0.7427 0.6968; 0.8037 0.2839 0.6955; 0.3036 0.2297 0.6947; 0.7048 0.7309 0.6916; 0.1110 0.5960 0.6582; 0.7193 0.1182 0.6515; 0.1699 0.3758 0.6462; 0.2124 0.0977 0.6429; 0.1811 0.8671 0.6376; 0.6399 0.5840 0.6369; 0.6624 0.3909 0.6351; 0.6942 0.8577 0.6339; 0.3260 0.7220 0.6015; 0.3414 0.2423 0.6002; 0.8360 0.0088 0.5896; 0.8331 0.2281 0.5878; 0.2602 0.5016 0.5840; 0.8379 0.7035 0.5837; 0.3513 0.9934 0.5762; 0.7614 0.4871 0.5713; 0.1114 0.8586 0.5440; 0.1324 0.3650 0.5407; 0.2133 0.1342 0.5314; 0.6113 0.8222 0.5288; 0.7106 0.1152 0.5268; 0.2211 0.6276 0.5264; 0.6318 0.3378 0.5256; 0.7223 0.6105 0.5169; 0.3133 0.9902 0.4842; 0.3621 0.4886 0.4830; 0.8230 0.9576 0.4814; 0.2791 0.2590 0.4723; 0.2586 0.7523 0.4721; 0.8668 0.4586 0.4671; 0.7739 0.2390 0.4657; 0.7569 0.7375 0.4641; 0.1446 0.1180 0.4319; 0.1404 0.6157 0.4256; 0.6296 0.0781 0.4208; 0.2048 0.8790 0.4191; 0.7057 0.8678 0.4129; 0.2466 0.3827 0.4124; 0.6466 0.5864 0.4105; 0.7422 0.3624 0.4045; 0.8633 0.1954 0.3690; 0.3327 0.2359 0.3656; 0.3138 0.7429 0.3625; 0.8109 0.7376 0.3611; 0.8355 0.9899 0.3611; 0.3397 0.9907 0.3575; 0.2766 0.5106 0.3552; 0.7732 0.4885 0.3451; 0.1841 0.3670 0.3089; 0.6991 0.3042 0.3089; 0.8134 0.8664 0.3029; 0.2770 0.1164 0.3028; 0.2885 0.8657 0.3010; 0.8012 0.1033 0.2998; 0.8127 0.6328 0.2984; 0.2936 0.6322 0.2964; 0.0097 0.4822 0.2398", "Hf": "0.4536 0.0909 0.6996; 0.4913 0.3561 0.6892; 0.4498 0.6175 0.6882; 0.4571 0.8568 0.6857; 0.9549 0.9874 0.6513; 0.0201 0.2314 0.6477; 0.9751 0.7364 0.6442; 0.9556 0.4861 0.6272; 0.5349 0.1187 0.5894; 0.4404 0.8563 0.5827; 0.4588 0.3687 0.5802; 0.5190 0.6139 0.5748; 0.0289 0.0046 0.5348; 0.9527 0.2429 0.5268; 0.9526 0.7396 0.5228; 0.0257 0.4991 0.5221; 0.4651 0.1260 0.4741; 0.5010 0.8711 0.4682; 0.4668 0.6244 0.4660; 0.5381 0.3692 0.4630; 0.9644 0.9957 0.4244; 0.0415 0.2552 0.4183; 0.0147 0.7563 0.4170; 0.9763 0.4930 0.4052; 0.5576 0.1120 0.3511; 0.5577 0.8697 0.3507; 0.4887 0.3706 0.3504; 0.5508 0.6196 0.3465; 0.0284 0.2301 0.3148; 0.0653 0.9923 0.3112; 0.0604 0.7480 0.3112; 0.0535 0.5139 0.2985"}}, "notes_on_the_results": {"doubts": ["By formal charges, the crystal's polarisation and any moved ions leave over 11 μC/cm² on each face. So its energy and stress include those of the field and the changed polarisation throughout it, and aren't its faces' own.", "The bare film that its change counts from is only metastable, 0.36 J/m² over one that has left the phase, in r²SCAN+rVV10."]}, "run_times": ["a crystal's r²SCAN+rVV10 relaxation in VASP, with steps from PET-MAD, 6 runs (12 atoms): 264 to 519 s each on 8 vCPUs (AMD EPYC).", "a search of the faces with the learned potential PET-MAD, 5 runs (48 to 99 atoms): 299 to 935 s each on 16 vCPUs (AMD EPYC, Intel Xeon).", "a film's r²SCAN+rVV10 relaxation in VASP, with steps from PET-MAD, 6 runs (99 atoms): 1,448 to 2,255 s each on 32 vCPUs (AMD EPYC, Intel Xeon).", "relaxations with the learned potential PET-MAD, 4 runs (48 to 99 atoms): 58 to 91 s each on 8 vCPUs (AMD EPYC, Intel Xeon).", "a film's single points in VASP, in r²SCAN+rVV10, r²SCAN, PBEsol and the LDA, with Bader's charges by critic2 (99 atoms): 3,036 s on 32 vCPUs (Intel Xeon).", "a film's one-shot HSE06 single point in VASP, after one in r²SCAN+rVV10 (99 atoms): 1,593 s on 32 vCPUs (Intel Xeon).", "a crystal's single points in VASP, in r²SCAN+rVV10, r²SCAN, PBEsol and the LDA, with Bader's charges by critic2, 2 runs (12 to 24 atoms): 176 to 388 s each on 16 vCPUs (AMD EPYC).", "a crystal's one-shot HSE06 single point in VASP, after one in r²SCAN+rVV10 (24 atoms): 172 s on 16 vCPUs (AMD EPYC).", "a crystal's single points in VASP, in r²SCAN+rVV10, r²SCAN, PBEsol and the LDA, with Bader's charges by critic2, 2 runs (12 atoms): 138 to 257 s each on 8 vCPUs (AMD EPYC, Intel Xeon).", "a crystal's one-shot HSE06 single point in VASP, after one in r²SCAN+rVV10, 3 runs (12 atoms): 124 to 135 s each on 8 vCPUs (AMD EPYC, Intel Xeon).", "a crystal's r²SCAN+rVV10 relaxation in VASP, with steps from PET-MAD, 3 runs (12 to 24 atoms): 415 to 482 s each on 16 vCPUs (AMD EPYC).", "a film's r²SCAN+rVV10 relaxation in VASP, with steps from PET-MAD, 7 runs (48 atoms): 520 to 2,194 s each on 16 vCPUs (AMD EPYC, Intel Xeon).", "a film's single points in VASP, in r²SCAN+rVV10, r²SCAN, PBEsol and the LDA, with Bader's charges by critic2 (48 atoms): 600 s on 16 vCPUs (Intel Xeon).", "a film's one-shot HSE06 single point in VASP, after one in r²SCAN+rVV10 (48 atoms): 608 s on 16 vCPUs (Intel Xeon).", "a film's HSE06 single point in VASP, after one in r²SCAN+rVV10 (48 atoms): 4,595 s on 32 vCPUs (AMD EPYC).", "a crystal's HSE06 single point in VASP, after one in r²SCAN+rVV10 (12 atoms): 711 s on 32 vCPUs (AMD EPYC).", "a molecule's r²SCAN+rVV10 relaxation in VASP, and its single points in the other functionals (3 atoms): 457 s on 16 vCPUs (AMD EPYC)."]}